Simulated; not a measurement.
{"formula": "Bi2Se3", "space_group": "R-3m", "property": "a dopant's or impurity's charge states, levels and formation energy", "of": {"defect": "interstitial Ar"}, "series": ["Guests between the atoms in Bi2Se3 (R-3m)", "Ar between the atoms in different crystals"], "results": {"r²SCAN+rVV10": {"method": {"name": "r²SCAN+rVV10 supercell at one k-point, searched from several starting structures in PBEsol, corrected for its size, and set against HSE06's band edges, with the energies of the states that are stable or nearly so from a larger supercell of 95 atoms at four k-points", "program": "VASP 6.6.1 for the supercells and the alignment of the band edges, and our DFT code for the host's permittivities, gap in HSE06 and competing phases, with our own scripts for the search, the relaxations and the size correction", "known_error": "As it's run here, against 10 measured levels of interstitials (all in Si or Ge), this method was 0.08 eV off on average, or 7% of the gap (18% at worst), where guessing mid-gap is 27% off. Any that it didn't find in the gap (2) count as at its edge. That passed our mark. For impurities of all sorts it missed our pass mark in Ge, since it lacked over a fifth of the levels and it often mistook the change from one guest to another: 29 levels were 24% of the gap off on average, and mostly too high. The tests of the method as it's run here weren't blind: the calculation, and our rules for which values count, were refined after results on those cases had been seen, though nothing was fitted to them. Formation energies were checked only for 8 interstitial 3d metals in Si, and were 0.43 eV (16%) from measured ones on average, and mostly too low.", "formation_energies": "They are VASP's, all lowered by 0.04 eV, which is our DFT code's difference from it on single points at a charge of 0, each with its own elements. That is because VASP's PAW files here are lighter."}, "values": {"host_band_gap_in_HSE06_eV": 0.81, "stable_charges": [2, 0], "further_charges_may_be_stable": true, "transition_levels": [{"charges": "+2/0", "above_valence_band_eV": 0.04, "below_conduction_band_eV": 0.77}], "formation_energy_with_fermi_level_at_valence_band_top_eV": {"+2": 2.01, "0": 2.08}, "formation_energy_with_fermi_level_in_mid_gap_eV": 2.08, "growth_for_these_energies": {"favours_the_defect": "most", "chemical_potentials_from_elements_at_0_K_eV": {"Ar": 0.0}, "in_equilibrium_with": ["elemental Ar"]}}, "bader_charges": {"method": "Bader's partition of r²SCAN+rVV10's density in our DFT code, on VASP's structures and spins, in units of e. They are usually much smaller than formal charges.", "by_the_cell's_charge": {"+2": {"guest": -0.04, "nearest_neighbours": [{"element": "Bi", "count": 3, "mean_charge": 1.09, "in_the_perfect_crystal": 1.11}, {"element": "Se", "count": 4, "mean_charge": -0.56, "in_the_perfect_crystal": -0.66}]}, "0": {"guest": -0.07, "nearest_neighbours": [{"element": "Bi", "count": 2, "mean_charge": 1.15, "in_the_perfect_crystal": 1.11}, {"element": "Se", "count": 6, "mean_charge": -0.67, "in_the_perfect_crystal": -0.66}]}}}, "second_code": {"method": "Our DFT code repeated the stable states in r²SCAN+rVV10 as single points on VASP's structures and spins, with its own PAW files and its own energies of the elements. It then searched each for a lower electronic state, with the spin free and the atoms held. The structures, the band edges, any change in a larger supercell and any hydrogen-like estimate are taken from the first calculation, so those aren't checked.", "levels_above_valence_band": {"(+2/0)": {"VASP_eV": 0.04, "dft_eV": 0.06, "difference_as_percent_of_the_gap": 2.7}}, "formation_energy_from_the_elements_in_mid_gap": {"VASP_eV": 2.13, "dft_eV": 2.08, "difference_as_percent": -2.0}, "search_by_charge": {"+2": "It found no state more than 0.05 eV lower.", "0": "It found no state more than 0.05 eV lower."}}}, "HSE06": {"method": {"name": "HSE06 supercell at one k-point, with the atoms relaxed from where r²SCAN+rVV10 left them after a search in PBEsol, and corrected for its size, with r²SCAN+rVV10's changes of energy in a larger supercell of 95 atoms at four k-points", "program": "Our DFT code, after the semilocal runs in VASP 6.6.1, with our own scripts for the search, the relaxations and the size correction", "known_error": "As it's run here, against 9 measured levels of interstitials (all in Si or Ge), this method was 0.13 eV off on average, or 12% of the gap (28% at worst), where guessing mid-gap is 26% off. Any that it didn't find in the gap (2) count as at its edge. That missed our pass mark, since it lacked over a fifth of the levels. It gave no value for 1 more. For impurities of all sorts it missed our pass mark in Ge, since it lacked over a fifth of the levels and it often mistook the change from one guest to another: 30 levels were 24% of the gap off on average, and mostly too high. The tests of the method as it's run here weren't blind: the calculation, and our rules for which values count, were refined after results on those cases had been seen, though nothing was fitted to them."}, "values": {"host_band_gap_eV": 0.84, "stable_charges": [2, 0], "further_charges_may_be_stable": true, "transition_levels": [{"charges": "+2/0", "above_valence_band_eV": 0.22, "below_conduction_band_eV": 0.61}]}}, "DD-RSH-CAM": {"method": {"name": "DD-RSH-CAM supercell at one k-point, with the atoms relaxed from where r²SCAN+rVV10 left them after a search in PBEsol, and corrected for its size, with r²SCAN+rVV10's changes of energy in a larger supercell of 95 atoms at four k-points", "program": "Our DFT code, after the semilocal runs in VASP 6.6.1, with our own scripts for the search, the relaxations and the size correction", "known_error": "As it's run here, against 9 measured levels of interstitials (all in Si or Ge), this method was 0.23 eV off on average, or 20% of the gap (54% at worst), and mostly too high, where guessing mid-gap is 26% off. Any that it didn't find in the gap (2) count as at its edge. That missed our pass mark, since it lacked over a fifth of the levels. It gave no value for 1 more. For impurities of all sorts it missed our pass mark in Ge, since it lacked over a fifth of the levels and it often mistook the change from one guest to another: 30 levels were 23% of the gap off on average, and mostly too high. The tests of the method as it's run here weren't blind: the calculation, and our rules for which values count, were refined after results on those cases had been seen, though nothing was fitted to them."}, "values": {"host_band_gap_eV": 0.75, "stable_charges": [2, 0], "further_charges_may_be_stable": true, "transition_levels": [{"charges": "+2/0", "above_valence_band_eV": 0.13, "below_conduction_band_eV": 0.62}]}}}, "agreement": "The functionals r²SCAN+rVV10, HSE06 and DD-RSH-CAM agree that this defect can turn positive (a donor level), and that it is stable at a charge of +2 and 0. A level counts here however deep it is, and needn't dope the crystal. Further charges may be stable in each. The one level that can be compared is (+2/0): r²SCAN+rVV10, HSE06 and DD-RSH-CAM put it 5%, 26% and 17% of the way up their gaps, and differ by 21% of the gap. These results aren't independent: the hybrids start from r²SCAN+rVV10's structures and spins, or from each other's, and try no other charge, and r²SCAN+rVV10 takes HSE06's band edges.", "formation_energy_from_the_elements_in_mid_gap": {"about": "The guest comes from its element at 0 K, and any atom that it replaces returns to its own, so no compound limits their chemical potentials. The Fermi level is in the middle of HSE06's gap, and each method has its own lowest charge there. The elements have r²SCAN's structures and magnetic orders in each method, but for weak moments and moves worth under 0.05 eV, and any change that r²SCAN found in a larger supercell is added in each. Unless it's noted otherwise, the r²SCAN and rev-vdW-DF2 values are VASP's, shifted by our DFT code's difference from it on single points in r²SCAN. The HSE06 value comes from the same code and supercells as its levels, with no dispersion forces. The rev-vdW-DF2 value comes from single points in VASP on r²SCAN's structures and spins, at each charge within 0.5 eV of the lowest in r²SCAN. HSE06's and rev-vdW-DF2's formation energies haven't been checked against measurements.", "r²SCAN+rVV10": {"program": "VASP, shifted towards our DFT code", "charge": 0, "energy_eV": 2.08}, "HSE06": {"program": "our DFT code", "charge": 0, "energy_eV": 2.34, "by_charge_with_fermi_level_at_valence_band_top_eV": {"+2": 1.9, "0": 2.34}}, "rev-vdW-DF2": {"program": "VASP, shifted towards our DFT code", "charge": 0, "energy_eV": 2.16}, "agreement": {"on_the_sign": "they agree", "spread_eV": 0.26, "spread_as_percent_of_the_mean_size": 12}}, "explaining_quantities": {"about": "These are for the first supercell, and the charges that came out stable, except those whose energy is only an estimate. Each functional relaxes from the last one's structure, and stops once it's predicted to gain under 8 meV more (16 in r²SCAN, after its first step), so distances may be a few hundredths of an Å off its own minimum, or still the last one's. One k-point can split bonds that should be equal, by as much as 6% for a soft centre in a narrow gap, and so a splitting of that size doesn't show a real distortion. A guest's move off its site may be false too. Orbitals are Kohn–Sham ones at the supercell's one k-point, which misses the band edges, and count from that functional's own valence-band top with no correction for the cell's charge, so they aren't transition levels. The nearest atoms needn't all be bonded.", "host_band_edges_on_r²SCAN+rVV10's_structure_with_the_mean_potentials_aligned": {"r²SCAN+rVV10": {"valence_band_top_eV": 0.0, "conduction_band_bottom_eV": 0.59}, "HSE06": {"valence_band_top_eV": -0.17, "conduction_band_bottom_eV": 0.64}}, "host_static_permittivity_in_r²SCAN_principal_values": [14.5, 81.7, 81.7], "r²SCAN+rVV10": {"moments_and_shares": "within VASP's atomic spheres", "by_charge": {"+2": {"nearest_atoms_Å": {"Bi": [3.32, 3.39, 3.39], "Se": [3.37, 3.4, 3.44, 3.72, 4.12, 4.14]}, "largest_move_of_a_host_atom_Å": 3.74, "the_cell's_moment_μB": 0, "highest_filled_orbital": {"eV": -0.06, "percent_on_the_guest": 0}, "lowest_empty_orbital": {"eV": 1.09, "percent_on_the_guest": 2}}, "0": {"nearest_atoms_Å": {"Se": [3.0, 3.0, 3.01, 3.01, 3.02, 3.02], "Bi": [3.1, 3.1]}, "largest_move_of_a_host_atom_Å": 0.26, "the_cell's_moment_μB": 0, "highest_filled_orbital": {"eV": -0.29, "percent_on_the_guest": 0}, "lowest_empty_orbital": {"eV": 1.13, "percent_on_the_guest": 0}}}}, "HSE06": {"moments_and_shares": "Hirshfeld's and Voronoi's, in our DFT code", "by_charge": {"+2": {"nearest_atoms_Å": {"Bi": [3.35, 3.4, 3.43], "Se": [3.43, 3.43, 3.44, 3.77, 4.11, 4.16, 4.16]}, "largest_move_of_a_host_atom_Å": 3.77, "the_cell's_moment_μB": 0, "highest_filled_orbital": {"eV": -0.01, "percent_on_the_guest": 0}, "lowest_empty_orbital": {"eV": 1.43, "percent_on_the_guest": 1}}, "0": {"nearest_atoms_Å": {"Se": [3.02, 3.02, 3.03, 3.03, 3.04, 3.04], "Bi": [3.13, 3.13]}, "largest_move_of_a_host_atom_Å": 0.26, "the_cell's_moment_μB": 0, "highest_filled_orbital": {"eV": -0.28, "percent_on_the_guest": 0}, "lowest_empty_orbital": {"eV": 1.39, "percent_on_the_guest": 1}}}}, "DD-RSH-CAM": {"moments_and_shares": "Hirshfeld's and Voronoi's, in our DFT code", "by_charge": {"+2": {"nearest_atoms_Å": {"Bi": [3.34, 3.41, 3.42], "Se": [3.41, 3.42, 3.44, 3.76, 4.13, 4.15, 4.16]}, "largest_move_of_a_host_atom_Å": 3.76, "the_cell's_moment_μB": 0, "highest_filled_orbital": {"eV": -0.06, "percent_on_the_guest": 0}, "lowest_empty_orbital": {"eV": 1.31, "percent_on_the_guest": 2}}, "0": {"nearest_atoms_Å": {"Se": [3.02, 3.02, 3.02, 3.02, 3.04, 3.04], "Bi": [3.13, 3.13]}, "largest_move_of_a_host_atom_Å": 0.27, "the_cell's_moment_μB": 0, "highest_filled_orbital": {"eV": -0.3, "percent_on_the_guest": 0}, "lowest_empty_orbital": {"eV": 1.29, "percent_on_the_guest": 1}}}}}, "structure": {"host": {"relaxed_in": "r²SCAN+rVV10", "relaxed_by": "our DFT code", "cell": {"a": 4.145, "c": 29.28}, "sites": [["Bi", "6c", 0, 0, 0.3994], ["Se", "3a", 0, 0, 0], ["Se", "6c", 0, 0, 0.2143]], "starting_structure": "a measured one from the Crystallography Open Database"}, "defect_in_r²SCAN+rVV10": {"supercell_vectors_Å": [[-10.362, 3.589, 0.0], [-4.145, -4.786, -9.76], [-6.217, -5.982, 9.76]], "the_16_nearest_atoms_from_the_guest_by_charge_Å": {"+2": [["Bi", -0.03, 2.59, 2.08], ["Se", 2.03, 1.19, -2.41], ["Bi", 2.21, -1.1, 2.32], ["Bi", -2.35, -1.39, 2.01], ["Se", -0.09, -2.46, -2.34], ["Se", -2.14, 1.3, -2.36], ["Se", 2.66, -2.6, 0.08], ["Se", 2.0, 3.57, 0.41], ["Se", -4.13, -0.09, 0.34], ["Se", 4.13, 0.05, 0.5], ["Se", -2.1, 3.57, 0.4], ["Se", -2.21, -3.72, 0.41], ["Se", -2.09, 1.1, 3.83], ["Bi", -2.12, -1.22, -3.84], ["Bi", -0.11, 2.37, -3.9], ["Se", -0.03, -2.42, 3.87]], "0": [["Se", -0.03, -2.58, 1.53], ["Se", 0.03, 2.58, -1.53], ["Se", -2.24, 1.28, 1.55], ["Se", 2.24, -1.27, -1.55], ["Se", 2.25, 1.28, 1.57], ["Se", -2.25, -1.27, -1.57], ["Bi", -0.01, -0.01, 3.1], ["Bi", 0.01, 0.01, -3.1], ["Se", -0.02, 4.74, 1.4], ["Se", 0.02, -4.74, -1.4], ["Se", 4.12, -2.38, 1.41], ["Se", -4.12, 2.38, -1.41], ["Se", -4.12, -2.39, 1.38], ["Se", 4.12, 2.39, -1.39], ["Bi", -2.1, -3.63, 2.98], ["Bi", 2.1, 3.63, -2.98]]}}}, "notes": {"on all the methods": ["Where this defect is positive, the Ar atom itself probably stays neutral, and the carriers lie mostly on the host's atoms, so those levels aren't Ar's own. It wasn't tested whether the same distortion would hold them without the Ar, and no barrier to it was calculated.", "Charges from +2 to −2 were calculated, in a supercell of 50 atoms whose images lie 11.0 Å apart. There, at one mean-value k-point, away from Γ, VASP relaxed 74 defect structures with PBEsol, and then, with r²SCAN+rVV10, the best at each charge that the defect held. A relaxation stops, often at its first step in the second functional, once it is predicted to gain under 4 meV more in the first or 8 meV in the second (16 after its first step), and that gain is counted. One that runs out of steps may have up to 50 meV left. The size correction (after Kumagai and Oba) uses a static permittivity of 15 to 82 by axis. Of the structures in PBEsol, 48 began from random places, at charges of +2 and 0, and four of these came to no usable end. An earlier best structure at each such charge was also relaxed further in PBEsol, towards a tolerance of 0.2 meV. Where PBEsol left other forms near the best there, the lowest few were relaxed in r²SCAN+rVV10 too. Last, four in PBEsol began from the best structure of a nearby charge. That stage, with its finds carried to nearby charges, lowered the first supercell's own state by 0.47 eV at +2. Since the first supercell's size can decide between close structures, three more of them, at charges of +2 and 0, were relaxed in r²SCAN+rVV10 in a larger one too. No clearly lower state came of that.", "That near the valence-band top, and at so high a charge, (+2/0) may not lie in the gap at all, given the error of the correction for the cell's size.", "Only its likeliest places and some random ones were calculated, so a lower one may have been missed.", "A guest that takes a host atom's site, and leaves that atom between the others, can count as this defect too, but the search often misses such forms. The values aren't compared with those of the two as separate defects, which may cost less.", "At a charge of +2 it has in effect taken one Se's site in the first supercell, so the atom without a site is the host's.", "Only the nearest neighbours are listed, so longer bonds may be left out.", "Every value leaves out spin–orbit coupling, which in r²SCAN+rVV10 narrows the host's gap by 0.55 eV (91%).", "The host was relaxed with its symmetry kept. On a coarser k-mesh that both codes took, VASP's gap with the supercell's PAW files differs from our DFT code's in HSE06 by +0.001 eV (+0.1%), and in DD-RSH-CAM by +0.022 eV (+3.0%).", "DD-RSH-CAM's share of exact exchange comes from the electronic permittivity in r²SCAN, and wasn't made self-consistent. Fitted to the screening in the random-phase approximation on r²SCAN's bands, its inverse range is 1.19 Å⁻¹.", "Spin–orbit coupling closes the host's gap in r²SCAN, or nearly does, and may invert its bands, so that gap's change may understate how far the edges move.", "The search can still miss a lower structure. In 91 settled defects of a random sample, twelve further random starting structures at each charge that they held lowered the least energy at some Fermi level by over 0.1 eV in 11, in r²SCAN's first supercell. The median of those falls was 0.4 eV (17% of the gap), and the largest 1.9 eV. Counting unstable charges too, 27 of 424 states fell by over 0.1 eV. This record's search had one more round than was tested there, and how often that still misses a structure wasn't measured.", "At a charge of +2, the search's last stage replaced its earlier state, for a gain of under 0.5 eV. That earlier state could still be the lower in a larger supercell or a hybrid.", "To scale any error here, 0.1 eV is 12% of this crystal's gap in HSE06. The tests and other runs of ours that the methods' notes cite mostly used earlier builds of the programs."], "on r²SCAN+rVV10": ["Aligned by the mean electrostatic potential, HSE06's valence-band top lies 0.17 eV below r²SCAN+rVV10's, and its conduction-band bottom 0.05 eV above r²SCAN+rVV10's, whose gap is 0.59 eV with the supercell's settings. Unless it is said below, a deep level stays put while those edges move, so its depth changes by that edge's shift.", "With r²SCAN+rVV10, VASP also relaxed the states that are stable or nearly so in a larger supercell, of 95 atoms whose images lie 14.3 Å apart, and corrected them likewise. That changed their energies by +0.12 eV at +2 and +0.08 eV at 0. In that cell they and the perfect crystal were last relaxed with four k-points in place of one, which by itself changed their energies by up to 0.16 eV. One more state was run in that cell, but at a charge of +1, a carrier that was held in the first cell didn't stay localised there by our test, which can be too strict, so its energy is less sure. The results include those changes, while the structures are the first cell's. Any other charge takes the change of the nearest one that was repeated. Counting from the valence-band top, the first cell alone gave (+2/0) at 0.06 eV.", "The level (+2/0) takes more than one electron at once, and there the charge +1 lies at most 0.04 eV higher (which is what a free hole adds to the charge of 0), so the size of any negative U isn't known.", "At a charge of 0, it has 6 Se at 3.01 Å and 2 Bi at 3.10 Å. At a charge of +2, it has 3 Bi at 3.32 to 3.39 Å and 4 Se at 3.37 to 3.72 Å, and one Se atom has moved 3.7 Å away from it, and two Se have formed a bond of 2.38 Å.", "The supercell's shape and volume were held, and the strain around this Ar reaches its images, so the formation energies may be too high or too low.", "The level (+2/0) lies inside r²SCAN's own valence band, and would leave the gap if it moved with that edge to HSE06's.", "The chemical potentials rest on energies at 0 K in r²SCAN+rVV10, by our DFT code, of the elements, the host and any competing phases, each relaxed within its symmetry and searched for lower magnetic states in small cells. Those phases were picked from lists of known and predicted crystals by earlier calculations and learned potentials' estimates, so one may have been missed. Unmeasured cells that seem to be only the host with a little of the guest weren't counted."], "on HSE06": ["Our DFT code then relaxed the perfect cell and three of the defect's structures in HSE06, on the same lattice but without dispersion forces. The perfect cell's atoms moved by up to 0.03 Å, which gained 0.04 eV, and the defect's structures were given the same moves beforehand. The valence-band top and the gap of 0.84 eV are HSE06's by our DFT code for the crystal's own cell, whose atoms were relaxed likewise, but on a k-mesh and with its symmetry kept. That widened the gap by 0.03 eV.", "At each structure's end our DFT code searched for a lower electronic state, with the net spin free. The atoms were held in that search, so it can miss a state that is lower only once they have moved. For the states that count it found none more than 0.03 eV lower.", "With r²SCAN+rVV10, VASP also relaxed the states that are stable or nearly so in a larger supercell, of 95 atoms whose images lie 14.3 Å apart, and corrected them likewise. That changed their energies by +0.12 eV at +2 and +0.08 eV at 0. In that cell they and the perfect crystal were last relaxed with four k-points in place of one, which by itself changed their energies by up to 0.16 eV. One more state was run in that cell, but at a charge of +1, a carrier that was held in the first cell didn't stay localised there by our test, which can be too strict, so its energy is less sure. HSE06 wasn't run in that cell, and its energies at those charges are given the same changes. Any other charge takes the change of the nearest one that was repeated.", "As the Fermi level rises through the gap, the defect's charge goes from +2 to 0. (+2/0) lies 0.22 eV above the valence-band top and 0.61 eV below the conduction-band bottom. It takes more than one electron at once, and there the charge +1 lies at most 0.22 eV higher (which is what a free hole adds to the charge of 0), so the size of any negative U isn't known. No negative state was found to be stable in the gap.", "Counting from the valence-band top, the study from r²SCAN+rVV10's energies, in HSE06's gap of 0.81 eV on r²SCAN's structure, has (+2/0) at 0.04 eV.", "At a charge of 0, it has 6 Se at 3.03 Å and 2 Bi at 3.13 Å. At a charge of +2, it has 3 Bi at 3.35 to 3.43 Å and 4 Se at 3.43 to 3.77 Å, and one Se atom has moved 3.8 Å away from it, and two Se have formed a bond of 2.36 Å.", "The defect's own relaxation in HSE06 gained 0.03 eV at +2, 0.03 eV at +1 and 0.02 eV at 0."], "on DD-RSH-CAM": ["Our DFT code then relaxed the perfect cell and three of the defect's structures in DD-RSH-CAM, on the same lattice but without dispersion forces. The perfect cell's atoms moved by up to 0.01 Å, which gained 0.01 eV, and the defect's structures were given the same moves beforehand. The valence-band top and the gap of 0.75 eV are DD-RSH-CAM's by our DFT code for the crystal's own cell, whose atoms were relaxed likewise, but on a k-mesh and with its symmetry kept. That widened the gap by 0.02 eV. DD-RSH-CAM's share of exact exchange falls from 100% at short range to 6% at long range, which is the inverse of the crystal's electronic permittivity, and is half way between at 0.4 Å.", "At each structure's end our DFT code searched for a lower electronic state, with the net spin free. The atoms were held in that search, so it can miss a state that is lower only once they have moved. For the states that count it found none more than 0.03 eV lower.", "With r²SCAN+rVV10, VASP also relaxed the states that are stable or nearly so in a larger supercell, of 95 atoms whose images lie 14.3 Å apart, and corrected them likewise. That changed their energies by +0.12 eV at +2 and +0.08 eV at 0. In that cell they and the perfect crystal were last relaxed with four k-points in place of one, which by itself changed their energies by up to 0.16 eV. One more state was run in that cell, but at a charge of +1, a carrier that was held in the first cell didn't stay localised there by our test, which can be too strict, so its energy is less sure. DD-RSH-CAM wasn't run in that cell, and its energies at those charges are given the same changes. Any other charge takes the change of the nearest one that was repeated.", "As the Fermi level rises through the gap, the defect's charge goes from +2 to 0. (+2/0) lies 0.13 eV above the valence-band top and 0.62 eV below the conduction-band bottom. It takes more than one electron at once, and there the charge +1 lies at most 0.13 eV higher (which is what a free hole adds to the charge of 0), so the size of any negative U isn't known. No negative state was found to be stable in the gap.", "Counting from the valence-band top, the study from r²SCAN+rVV10's energies, in HSE06's gap of 0.8 eV, has (+2/0) at 0.04 eV. That puts (+2/0) 0.77 eV below HSE06's conduction-band bottom.", "At a charge of 0, it has 6 Se at 3.03 Å and 2 Bi at 3.13 Å. At a charge of +2, it has 3 Bi at 3.34 to 3.42 Å and 4 Se at 3.41 to 3.76 Å, and one Se atom has moved 3.8 Å away from it, and two Se have formed a bond of 2.36 Å.", "The defect's own relaxation in DD-RSH-CAM gained 0.02 eV at +2, 0.02 eV at +1 and 0.02 eV at 0."]}, "run_times": ["HSE06 single point, with a search for lower states, in our DFT code (50 atoms): 274 s on 8 vCPUs (AMD EPYC).", "HSE06 relaxation, with a search for lower states, in our DFT code, 4 runs (50 to 51 atoms): 186 to 1,124 s each on 8 vCPUs (AMD EPYC, Intel Xeon).", "HSE06 band edges of the host in our DFT code, 2 runs (5 atoms): 9 s each on 16 vCPUs (Intel Xeon).", "HSE06 relaxation of the host's own cell in our DFT code (5 atoms): 45 s on 8 vCPUs (Intel Xeon).", "DD-RSH-CAM single point, with a search for lower states, in our DFT code (50 atoms): 323 s on 8 vCPUs (AMD EPYC).", "DD-RSH-CAM relaxation, with a search for lower states, in our DFT code, 4 runs (50 to 51 atoms): 334 to 1,174 s each on 8 vCPUs (AMD EPYC, Intel Xeon).", "DD-RSH-CAM band edges of the host in our DFT code, 2 runs (5 atoms): 9 to 12 s each on 16 vCPUs (Intel Xeon).", "DD-RSH-CAM relaxation of the host's own cell in our DFT code (5 atoms): 32 s on 8 vCPUs (AMD EPYC).", "HSE06 single point of a reference in our DFT code (1 atoms): 5 s on 8 vCPUs (AMD EPYC).", "r²SCAN+rVV10 single point, with a search for lower states, in our DFT code, 3 runs (50 to 51 atoms): 60 to 154 s each on 8 vCPUs (AMD EPYC, Intel Xeon).", "r²SCAN+rVV10 single point of a reference in our DFT code (1 atoms): 8 s on 8 vCPUs (AMD EPYC)."]}